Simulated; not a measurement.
{"formula": "Rh", "space_group": "Fm-3m", "property": "relaxed structure and ground state", "method": {"name": "r²SCANh", "program": "dft", "in_general": "The crystal is relaxed with density functional theory in a plane-wave PAW code, using r²SCANh, a hybrid of r²SCAN with a tenth of exact exchange, with spin. DFT starts from a learned potential's guess (PET-MAD or PET-OMat) where that lies near the starting structure, and from the starting structure too where the guess goes far. A few collinear magnetic orders are tried wherever a moment survives, and the relaxation keeps the starting symmetry unless such an order lowers it. All this is at 0 K, for perfectly ordered crystals, without zero-point energy, spin–orbit coupling, a Hubbard U or long-range dispersion forces. Here r²SCAN relaxes each crystal first and searches its magnetic orders. r²SCANh then relaxes it again on a coarser k-mesh, and its energy is corrected to the usual mesh by the change that r²SCAN shows between the two. That leaves an error of about 2 meV per atom in an insulator, and up to 20 in a metal. Where both functionals give a crystal no moments and a gap of over 0.15 eV, and r²SCAN shows that the coarser mesh displaces its structure, that is corrected in the same way."}, "notes": ["r²SCANh began from r²SCAN's result, and ran on a coarser k-mesh. Its energy is corrected to the usual mesh by the change that r²SCAN shows between the two, which in a metal leaves it uncertain by 5 to 20 meV per atom."], "caution": "Some of these results are doubtful; see the notes after them.", "structure": {"cell": {"a": 3.784}, "sites": [["Rh", "4a", 0, 0, 0]], "relaxed_in": "r²SCANh", "starting_structure": "a measured one from the Crystallography Open Database", "before_relaxation": {"space_group": "Fm-3m", "cell": {"a": 3.803}, "sites": [["Rh", "4a", 0, 0, 0]]}}, "values": {"volume_Å3_per_atom": 13.55, "density_g_per_cm3": 12.61, "formation_energy_eV_per_atom": 0.0, "band_gap_eV": 0.0, "magnetic_order": "none"}, "measured": ["Measured at an unlisted temperature: a = 3.803 Å (Wyckoff, Crystal Structures, volume 1, 1963; COD 9008482). The relaxed volume is 1.5% smaller."], "notes_on_the_results": {"notes": ["Relaxed Rh: space group Fm-3m, 1 atom in the primitive cell, 13.55 Å³ per atom, 12.61 g/cm³", "Neighbours: Rh has 12 Rh at 2.68 Å [cuboctahedron].", "Formation energy: 0.000 eV per atom, from fcc Rh (space group Fm-3m).", "Magnetism: no moments. No lower state with moments came from a search in r²SCAN, or from a start with high spins in r²SCANh.", "A second start, with a U on the open shells, didn't converge in at least one of the states that were compared. So a lower state may have been missed, which can lie 0.2 eV per atom below this one.", "r²SCAN had relaxed the crystal to 13.72 Å³ per atom.", "Band gap (r²SCANh): none, so it is a metal."]}, "run_times": {"this_calculation": ["r²SCAN single point, 7 runs: from 1 s (1 atom, 16×16×16 k-mesh, light settings) to 8 s (2 atoms, 2,048 k-points, spin-polarised, light settings) on 4 vCPUs, summing to 22 s.", "r²SCAN relaxation, 2 runs (1 atom): 4 s (19×19×19 k-mesh, 4 steps) and 4 s (25×25×25 k-mesh, 2 steps) on 4 vCPUs (AMD EPYC).", "r²SCANh single point, 2 runs (1 atom, 15×15×15 k-mesh): 28 s and 1.8 min (spin-polarised) on 16 vCPUs.", "r²SCANh single point, with its SCF unconverged, 2 runs (1 atom, 15×15×15 k-mesh, spin-polarised): 8 to 12 s each on 16 vCPUs (AMD EPYC).", "r²SCANh relaxation (1 atom, 15×15×15 k-mesh, 4 steps): 1.7 min on 16 vCPUs (AMD EPYC).", "Together these used 71 vCPU-minutes."]}}